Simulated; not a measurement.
{"series": "The hop of an interstitial Zr in crystals with a gap, at the charge 0", "what_changes": "the host", "about": "These values are gathered from the members' own records, and the series may have further members that aren't given here. A pair of members is compared in the methods that have both. The methods disagree on it if two put it in opposite orders, each by more than any stated margin, and it's otherwise too close to tell if one is within that margin. Signs are counted likewise. A percentage is null where the mean size is within the margin. Agreement between methods doesn't show that they're right.", "quantities": [{"quantity": "the migration volume, in Å³", "methods_and_checks": ["Plane-wave PAW DFT, from supercells' stresses, with each method on its own lattice. This kind missed its check against measurements. The main methods missed five measured migration volumes, all small, by 93% of their mean size on average. Only one was in a host with a gap, germanium, where r²SCAN has the right sign but over twice the size. No saddle's anisotropy was checked. A migration volume can depend on the supercell's size, mostly in oxides and Ge. In r²SCAN a larger supercell changed 13 of 77 migration volumes by over 10% and 0.5 Å³, with a median of 19% among those. Ten of them were among the 32 in oxides, and two among the five in Ge."], "members": [{"member": "4H-SiC", "note": "The atom that moves most is Si. By the search, a change of spin on the way could lower the barrier.", "r²SCAN": 0.4, "HSE06": 0.4, "PBEsol": -0.5}, {"member": "SiGe ordered as zinc blende", "r²SCAN": 11.6, "HSE06": 11.9, "PBEsol": 11.3}, {"member": "diamond", "note": "The atom that moves most is C. In its lowest form the added Zr has taken a site of C, and the lattice nearby has made room for the C that it ousted.", "r²SCAN": -0.9, "PBEsol": -0.9}, {"member": "zinc-blende BAs", "r²SCAN": 8.2, "HSE06": 8.4, "DD-r²SCAN": 8.4}, {"member": "zinc-blende GaP", "note": "The atom that moves most is Ga.", "r²SCAN": 5.1, "HSE06": 6.0, "PBEsol": 3.8}], "agreement": {"margin": 0.7, "all methods": {"on_each_member's_sign": {"agree": 4, "disagree": 0, "too_close_to_tell": 1}, "on_each_pair's_order": {"agree": 8, "disagree": 0, "too_close_to_tell": 1}}, "HSE06 against r²SCAN": {"on_each_member's_sign": {"agree": 3, "disagree": 0, "too_close_to_tell": 1}, "on_each_pair's_order": {"agree": 6, "disagree": 0}, "mean_difference": 0.35, "mean_absolute_difference_as_percent_of_the_mean_size": 5.5, "mean_absolute_difference_in_changes_between_members_as_percent_of_their_mean_size": 7.6}, "PBEsol against r²SCAN": {"on_each_member's_sign": {"agree": 3, "disagree": 0, "too_close_to_tell": 1}, "on_each_pair's_order": {"agree": 5, "disagree": 0, "too_close_to_tell": 1}, "mean_difference": -0.625, "mean_absolute_difference_as_percent_of_the_mean_size": 13.9, "mean_absolute_difference_in_changes_between_members_as_percent_of_their_mean_size": 10.7}}}]}